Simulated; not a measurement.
{"formula": "NiS2", "space_group": "Pa-3", "property": "the elastic constants, and the bulk, shear and Young's moduli", "method": {"name": "small strains, starting from the crystal as relaxed in vdW-DF-cx", "program": "VASP 6.6.1", "run_in": "vdW-DF-cx", "as_run": ["VASP strained the relaxed crystal, in vdW-DF-cx."], "in_general": "The cell is strained slightly along each independent direction, its atoms are relaxed, and the elastic constants are read from the stresses, in the ground state's own method and magnetic order. The moduli are Hill's means for a dense polycrystal at 0 K. They say how a perfect crystal gives at first, and nothing of when it yields or breaks. Our DFT code, VASP or ABINIT gives the forces and stresses, and our own scripts fit the constants to them. Outside our DFT code they also relax the atoms, and they correct VASP's stress for its cutoff.", "caveats": ["The ground state's runs didn't search the filling of the open d or f shell, so a state of lower energy, perhaps with a gap, may have been missed."]}, "notes": ["VASP strained the relaxed crystal, in vdW-DF-cx."], "values": {"bulk_modulus_in_GPa": null, "shear_modulus_in_GPa": null, "Young's_modulus_in_GPa": null}, "structure": {"cell": {"a": 5.558}, "sites": [["Ni", "4a", 0, 0, 0], ["S", "8c", 0.3908, 0.3908, 0.3908]], "relaxed_in": "vdW-DF-cx", "starting_structure": "a measured one from the Crystallography Open Database"}, "notes_on_the_results": {"notes": ["Stiffness: no result. A strained cell's calculation didn't finish."]}, "run_times": {"this_calculation": ["The learned potential PET-OMat, finite-difference Hessian to precondition DFT's relaxation, 2 runs (12 atoms): 9 to 12 s each on 4 vCPUs (Intel Xeon).", "VASP, vdW-DF-cx relaxation in a fixed cell for the elastic constants (12 atoms, 11×11×11 k-mesh, spin-polarised, 3 steps): 63 min on 16 vCPUs (AMD EPYC).", "VASP, vdW-DF-cx relaxation in a fixed cell for the elastic constants, unfinished (12 atoms, 11×11×11 k-mesh, spin-polarised): 6.0 h on 16 vCPUs (AMD EPYC).", "Together these used 113 vCPU-hours."]}}